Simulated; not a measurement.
{"formula": "InGeF5", "space_group": "C2/m", "property": "electric field gradients and quadrupole couplings", "method": {"name": "r²SCAN+rVV10", "program": "dft", "known_error": "In our tests on 74 crystals, 83 quadrupole couplings of various elements lay typically 10% from the measured ones, and within 25% four times in five, though small ones can be far off."}, "notes": ["The gradients are for atoms at rest. Vzz is the tensor's principal value of largest size. A coupling is the size of eQVzz/h, for the isotope's tabulated quadrupole moment Q (Stone, IAEA, INDC(NDS)-0833, 2021). A site's number counts its element's sites in the structure's order.", "Spin–orbit coupling is left out, which can move the gradients at and beside In. In our tests it moved some heavy elements' by next to nothing, and Bi's in Bi₂Se₃ by over half.", "The remaining notes are on the crystal's structure and ground state.", "The gap of a halide in r²SCAN+rVV10 is typically 25 to 35% too narrow, by our tests."], "caution": "The crystal's structure or ground state is in some doubt; see the notes after the results.", "structure": {"cell": {"a": 9.576, "b": 4.085, "c": 6.593, "beta": 124.91}, "sites": [["In", "2a", 0, 0, 0], ["Ge", "2d", 0, 0.5, 0.5], ["F", "2b", 0, 0.5, 0], ["F", "4i", 0.0513, 0, 0.3531], ["F", "4i", 0.2605, 0, 0.1714]], "relaxed_in": "r²SCAN+rVV10", "starting_structure": "a calculated one from the Alexandria database"}, "values": {"sites": {"In": {"Vzz_1e21_V_per_m2": -2.2, "asymmetry": 0.04, "Vzz_axis": "at 90° to its shortest bond (to F)", "isotope": "115In", "quadrupole_coupling_size_MHz": 41.0, "highest_NQR_line_MHz": 6.83}, "Ge": {"Vzz_1e21_V_per_m2": -9.91, "asymmetry": 0.51, "isotope": "73Ge", "quadrupole_coupling_size_MHz": 47.0, "highest_NQR_line_MHz": 7.66}, "F1": {"Vzz_1e21_V_per_m2": 12.6, "asymmetry": 0.2}, "F2": {"Vzz_1e21_V_per_m2": -7.08, "asymmetry": 0.59}, "F3": {"Vzz_1e21_V_per_m2": 10.6, "asymmetry": 0.22}}}, "ground_state": {"method": "r²SCAN+rVV10", "program": "dft", "energy_above_hull_meV_per_atom": 158, "magnetic_order": "none"}, "notes_on_the_results": {"notes": ["By Löwdin's projections, In's p orbital along the axis of Vzz holds 0.34 electrons, and the two across it 0.32 each on average. These counts move charge from anions to cations, so they compare only between sites with like neighbours, and to about 0.03 electron. In our tests an imbalance of under 0.2 electron followed the gradient poorly.", "The remaining notes are on the crystal's structure and ground state.", "The crystal's relaxation moved far from the starting structure."]}, "run_times": {"this_property": ["r²SCAN+rVV10 single point with electric field gradients (7 atoms, 384 k-points): 15 s on 4 vCPUs (Intel Xeon).", "r²SCAN+rVV10 single point (7 atoms, 384 k-points): 24 s on 4 vCPUs (Intel Xeon).", "Together these used 2.6 vCPU-minutes."]}}